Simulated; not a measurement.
{"formula": "Co3Zn2", "space_group": "R-3m", "property": "magnetic ground state among collinear orders", "method": {"name": "r²SCAN", "program": "dft", "known_error": "On metals of V to Ni other than oxides and halides in our tests, it told rightly whether a magnet has a net moment or is an antiferromagnet in 82 of 96, made strong magnets' net moments 14% too large on average, and gave moments to 13 of 22 that have no magnetic order. Its competing phases and elements may have used any of our builds. Put on one zero, their energies agreed within 0.13 meV per atom in nine of ten, but about one magnetic run in fifty ended in another state."}, "notes": ["The moments are spins alone, and a site's is that within a sphere whose radius is about 0.4 of its atom's shortest bond.", "A label such as Co1 counts that element's sites, in the structure's order.", "The polarisation is averaged over about 0.1 eV.", "Moments that are too large can reverse the polarisation's sign, as they do in iron.", "r²SCAN puts the magnetic metals Cr, Fe and Co too low in energy beside many of their compounds, so one that has been made can seem unstable, most of all where that element is among its competing phases.", "In our tests r²SCAN made most magnetic metals' net moments too large, a few by over half. A weak moment can be several times too large, and even a large one may not be real."], "caution": "Some of these results are doubtful; see the notes after them.", "values": {"magnetic_order": "ferrimagnetic", "kind_of_order_is_decided_in_this_method": false, "net_moment_μB_per_formula_unit": 1.59, "magnetisation_T": 0.32, "site_moments_μB": {"Co1": -1.89, "Co2": 1.83}, "spin_polarisation_at_fermi_level_percent": 25, "list_of_orders": [{"order": "parallel spins", "energy_meV_per_magnetic_atom": 0}, {"order": "the ground state's order (spins opposed in none of the Co2–Co2 pairs at 2.44 Å and all of the Co1–Co2 pairs at 4.51 Å)", "energy_meV_per_magnetic_atom": 1.9}, {"order": "spins opposed in all of the Co2–Co2 pairs at 2.44 Å and none of the Co1–Co2 pairs at 4.51 Å", "energy_meV_per_magnetic_atom": 121}]}, "structure": {"cell": {"a": 2.548, "c": 31.326}, "sites": [["Co", "3a", 0, 0, 0], ["Co", "6c", 0, 0, 0.1975], ["Zn", "6c", 0, 0, 0.4015]], "relaxed_in": "r²SCAN", "starting_structure": "a calculated one from the Alexandria database"}, "ground_state": {"method": "r²SCAN", "program": "dft", "energy_above_hull_meV_per_atom": 86}, "notes_on_the_results": {"notes": ["By their coarse meshes of k-points, the list's energies can be several meV off.", "The magnetic order is undecided, since the lowest states are too close to rank with confidence. One of them has a net moment of 5.3 μB per formula unit, and the values are for another. Spins are parallel out to 4.41 Å, and opposed in all of the Co1–Co2 pairs at 4.50 Å and in none of the Co1–Co1 pairs at 5.10 Å.", "This is the lowest state found from 12 collinear starts. The list's distances and energies, per Co, are from rougher runs with fewer k-points, on the structure relaxed from parallel spins. With the two compared states relaxed and with the full k-points, this state lies 1.2 meV per Co below parallel spins. The list leaves out further states, from +121 up."]}}